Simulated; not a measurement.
{"formula": "C5H8O4", "space_group": "C2/c", "property": "spin–orbit splittings at the band edges", "method": {"name": "r²SCAN with spin–orbit coupling", "program": "dft", "known_error": "In our tests on 11 semiconductors with no atom heavier than tellurium, r²SCAN's split-off energies were typically 5% under the measured ones (in Carrier and Wei, arXiv:cond-mat/0403409), while its gaps are usually too narrow, and its spin splittings have had only one test against measurement (Sakano et al., arXiv:1205.3005)."}, "notes": ["The bands, and so the gap, were made self-consistent with spin–orbit coupling, with no atom moved.", "The crystal has an inversion, which with time reversal keeps every level twofold, so no band's spins are split.", "Coordinates of k are in the reciprocal axes of the conventional cell.", "The remaining notes are on the crystal's structure and ground state.", "In a crystal of molecules, the gap in r²SCAN+rVV10 was typically 35 to 45% narrower than by G₀W₀ in our tests."], "structure": {"cell": {"a": 12.894, "b": 4.631, "c": 9.33, "beta": 100.76}, "sites": [["C", "4e", 0, 0.1436, 0.25], ["C", "8f", 0.0801, 0.049, 0.6956], ["C", "8f", 0.1547, 0.0961, 0.1142], ["H", "8f", 0.0394, 0.2845, 0.3376], ["H", "8f", 0.0395, 0.2122, 0.6197], ["H", "8f", 0.1261, 0.1732, 0.7846], ["H", "8f", 0.2147, 0.4626, 0.953], ["O", "8f", 0.1352, 0.3251, 0.0475], ["O", "8f", 0.2414, 0.0537, 0.614]], "relaxed_in": "r²SCAN+rVV10", "starting_structure": "a measured one from the Crystallography Open Database"}, "values": {"r²SCAN_gap_without_the_coupling_eV": 5.52, "r²SCAN_gap_with_the_coupling_eV": 5.52, "valence_top_at": "near k = (0, 0.42, 0)", "conduction_bottom_at": "near k = (0.5, 0.5, −0.08)", "valence_spin_splitting_meV": 0, "valence_spin_splitting_coefficient_α_eV_Å": 0, "conduction_spin_splitting_meV": 0, "conduction_spin_splitting_coefficient_α_eV_Å": 0}, "ground_state": {"method": "r²SCAN+rVV10", "program": "dft", "energy_above_hull_meV_per_atom": 118, "magnetic_order": "none"}, "notes_on_the_results": {"notes": ["Without the coupling, neither edge is a threefold level that lies clear of the other bands, so no split-off energy is given.", "The remaining notes are on the crystal's structure and ground state.", "Its volume ends 12% smaller and its cell's c ends 7% shorter than in the measured structure from which it began. The calculation leaves out thermal and zero-point expansion."]}, "run_times": {"this_property": ["r²SCAN single point (34 atoms, 36 k-points): 4 s on 4 vCPUs (AMD EPYC).", "r²SCAN single point (34 atoms, 162 k-points): 8 s on 16 vCPUs (AMD EPYC).", "r²SCAN single point with band energies, 2 runs (34 atoms, 36 k-points): 8 s (bands at 48 k-points) and 9 s (bands at 87 k-points) on 16 vCPUs (AMD EPYC).", "r²SCAN+SOC single point with band energies (34 atoms, 36 k-points, with a search for the band edges over many further k-points): 11 s on 16 vCPUs (AMD EPYC).", "Together these used 9.9 vCPU-minutes."]}}